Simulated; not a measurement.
{"formula": "Ba5Ga4Te4S7", "space_group": "Imm2", "property": "band gap under pressure", "method": {"name": "r²SCAN+rVV10, from cells of slightly less and more volume with the shape and atoms relaxed, at 0 K", "program": "dft", "known_error": "In our tests of r²SCAN on nine mostly stiff crystals without moments, the gap's dE/d ln V was on average 1.0 eV from the measured one and its dE/dP 7 meV per GPa, though a soft crystal's error per GPa can be many times that."}, "notes": ["The slopes leave out spin–orbit coupling, which can change them.", "The remaining notes are on the crystal's structure and ground state.", "The gap in r²SCAN+rVV10 is typically 20 to 30% too narrow, by our tests."], "caution": "Some of these results are doubtful; see the notes after them.", "values": {"gap_slope_with_pressure_meV_per_GPa": 7.0, "gap_slope_with_log_volume_eV": -0.27, "least_direct_gap_slope_with_log_volume_eV": -0.27, "hydrostatic_bulk_modulus_GPa": 38.7}, "structure": {"cell": {"a": 4.27, "b": 39.078, "c": 7.059}, "sites": [["Ba", "2a", 0, 0, 0], ["Ba", "4d", 0, 0.1123, 0.1561], ["Ba", "4d", 0, 0.1909, 0.6499], ["Ga", "4d", 0, 0.3083, 0.6451], ["Ga", "4d", 0, 0.4483, 0.012], ["Te", "4d", 0, 0.0841, 0.6527], ["Te", "4d", 0, 0.2329, 0.1396], ["S", "2b", 0, 0.5, 0.1639], ["S", "4d", 0, 0.3432, 0.8953], ["S", "4d", 0, 0.3448, 0.4012], ["S", "4d", 0, 0.4485, 0.6913]], "relaxed_in": "r²SCAN+rVV10", "starting_structure": "a guess, made by putting other elements into another crystal's structure, and relaxing or resizing it with learned potentials"}, "ground_state": {"method": "r²SCAN+rVV10", "program": "dft", "energy_above_hull_meV_per_atom": 0, "band_gap_eV": 1.44, "band_gap_with_spin_orbit_eV": 1.38, "magnetic_order": "none"}, "notes_on_the_results": {"notes": ["With 2% less and more volume (steps of 0.02 in ln V), and the shape and atoms relaxed, the pressure changes by +0.81 and −0.74 GPa, which is a bulk modulus of 38.7 GPa. Each 1% of volume changes a by 0.21%, b by 0.44% and c by 0.36%.", "The r²SCAN+rVV10 gap changes by +5 meV when squeezed and by −6 meV when stretched, so dE/d ln V is −0.27 eV and dE/dP is 7.0 meV per GPa.", "The gap stays direct, so the least direct gap has nearly the same slope.", "A slope of under 1 eV in the volume is within the method's error, so even its sign is unsure."]}, "run_times": {"this_property": ["r²SCAN+rVV10 relaxation in a fixed cell, 8 runs (20 atoms, 96 k-points): from 31 s (3 steps) to 60 s (6 steps) on 16 vCPUs (AMD EPYC), summing to 5.7 min.", "r²SCAN+rVV10 single point with band energies, 3 runs (20 atoms, 36 k-points, bands at 24 k-points): 17 to 23 s each on 16 vCPUs (AMD EPYC), summing to 59 s.", "Together these used 1.8 vCPU-hours."]}}